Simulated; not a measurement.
{"formula": "Fr2CO3·3H2O", "space_group": "P2/c", "property": "electric field gradients and quadrupole couplings", "method": {"name": "r²SCAN", "program": "dft", "known_error": "In our tests on 74 crystals, 83 quadrupole couplings of various elements lay typically 10% from the measured ones, and within 25% four times in five, though small ones can be far off."}, "notes": ["The gradients are for atoms at rest. Vzz is the tensor's principal value of largest size. A coupling is the size of eQVzz/h, for the isotope's tabulated quadrupole moment Q (Stone, IAEA, INDC(NDS)-0833, 2021). A site's number counts its element's sites in the structure's order.", "We haven't compared a gradient at Fr with measurement, so the known error doesn't cover it.", "Our tests had no ²H. Where water or a CH₃, NH₃ or NH₄ group turns, a measured coupling is an average, and can be far smaller.", "The values leave out spin–orbit coupling.", "The remaining notes are on the crystal's structure and ground state.", "Nearly all the compounds of Fr from which the hull is built are copies of like elements' compounds, so a missing competing phase is likelier than usual.", "The gap in r²SCAN is typically 20 to 30% too narrow, by our tests."], "caution": "Some of these results are doubtful; see the notes after them.", "structure": {"cell": {"a": 6.573, "b": 6.962, "c": 8.908, "beta": 89.98}, "sites": [["Fr", "4g", 0.255, 0.1581, 0.4248], ["H", "4g", 0.2136, 0.4043, 0.1387], ["H", "4g", 0.2295, 0.3463, 0.9691], ["H", "4g", 0.3817, 0.2697, 0.7608], ["C", "2e", 0, 0.6737, 0.25], ["O", "2e", 0, 0.8555, 0.25], ["O", "2f", 0.5, 0.8161, 0.25], ["O", "4g", 0.1666, 0.4223, 0.7763], ["O", "4g", 0.2497, 0.2976, 0.071]], "relaxed_in": "r²SCAN", "starting_structure": "a guess, made by putting other elements into another crystal's structure, with its cell estimated from like compounds, by learned potentials and a fit to DFT's volumes"}, "values": {"sites": {"Fr": {"Vzz_1e21_V_per_m2": -8.9, "asymmetry": 0.62}, "H1": {"Vzz_1e21_V_per_m2": 3.2, "asymmetry": 0.16, "isotope": "2H", "quadrupole_coupling_size_MHz": 0.221, "highest_NQR_line_MHz": 0.174}, "H2": {"Vzz_1e21_V_per_m2": 3.55, "asymmetry": 0.12, "isotope": "2H", "quadrupole_coupling_size_MHz": 0.245, "highest_NQR_line_MHz": 0.191}, "H3": {"Vzz_1e21_V_per_m2": 3.2, "asymmetry": 0.11, "isotope": "2H", "quadrupole_coupling_size_MHz": 0.221, "highest_NQR_line_MHz": 0.172}, "C": {"Vzz_1e21_V_per_m2": 3.01, "asymmetry": 0.26}, "O1": {"Vzz_1e21_V_per_m2": -13.3, "asymmetry": 0.68, "Vzz_axis": "at 90° to its shortest bond (to C)", "isotope": "17O", "quadrupole_coupling_size_MHz": 8.25, "highest_NQR_line_MHz": 2.3}, "O2": {"Vzz_1e21_V_per_m2": -12.7, "asymmetry": 0.85, "Vzz_axis": "at 90° to the line to its nearest atom, an H", "isotope": "17O", "quadrupole_coupling_size_MHz": 7.84, "highest_NQR_line_MHz": 2.12}, "O3": {"Vzz_1e21_V_per_m2": 11.9, "asymmetry": 0.97, "Vzz_axis": "towards a neighbouring C", "isotope": "17O", "quadrupole_coupling_size_MHz": 7.35, "highest_NQR_line_MHz": 1.95}, "O4": {"Vzz_1e21_V_per_m2": -13.2, "asymmetry": 0.85, "Vzz_axis": "at 90° to the line to its nearest atom, an H", "isotope": "17O", "quadrupole_coupling_size_MHz": 8.16, "highest_NQR_line_MHz": 2.21}}}, "ground_state": {"method": "r²SCAN", "program": "dft", "energy_above_hull_meV_per_atom": 0, "magnetic_order": "none"}, "notes_on_the_results": {"notes": ["By Löwdin's projections, O1's p orbital along the axis of Vzz holds 1.86 electrons, and the two across it 1.55 each on average; O2's p orbital along the axis of Vzz holds 1.95 electrons, and the two across it 1.59 each on average; O4's p orbital along the axis of Vzz holds 1.95 electrons, and the two across it 1.59 each on average. These counts move charge from anions to cations, so they compare only between sites with like neighbours, and to about 0.03 electron. In our tests such counts followed large changes of a gradient, but not always those of about 10%.", "Where the asymmetry is near 1, Vzz's sign and axis say little."]}, "run_times": {"this_property": ["r²SCAN single point with electric field gradients (30 atoms, 96 k-points): 21 s on 16 vCPUs (Intel Xeon).", "r²SCAN single point (30 atoms, 96 k-points): 35 s on 16 vCPUs (Intel Xeon).", "Together these used 15 vCPU-minutes."]}}